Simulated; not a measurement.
{"formula": "ScMgPd", "space_group": "P-62m", "property": "optical response and colour of a metal", "method": {"name": "r²SCAN", "program": "dft", "known_error": "In our tests on 21 metals, its reflectance near 633 nm missed the measured one by 4 percentage points in the median, but by 19 to 28 in copper, TiN and AuAl₂, and in an earlier test by 38 in VN."}, "notes": ["The spectrum is that of independent particles, without local fields or spin–orbit coupling. The free electrons' damping isn't calculated, but taken as 0.1 eV. The transitions between bands are smeared by 0.1 eV, and their lifetimes, which would smooth peaks and dips, are left out.", "A reflectance is a flat surface's at normal incidence, and the colour is that of its mirror reflection in daylight. They and ε are means over polarisations. The film is free-standing and has that mean ε, and the sunlight is AM1.5G. The sphere is far smaller than the wavelength, and a value for a range is a mean over photon energy.", "The lowest plasmon is taken as the first energy at which ε₁ rises through zero with an ε₂ under 2, or under 5 if that zero is sharp. The strongest peak of energy loss can lie far higher. Over 8 eV ε₁ often grazes zero, so the plasmon can be many eV wide, and another zero could have counted. Its energy hasn't been tested against measurement."], "caution": "The crystal's structure or ground state is in some doubt; see the notes after the results.", "values": {"unscreened_plasma_energy_of_free_electrons_eV": 3.3, "least_unscreened_plasma_energy_over_polarisations_eV": 2.67, "polarisation_of_plasmon_and_onset": "along c", "lowest_plasmon_eV": 10.45, "interband_onset_eV": null, "reflectance_percent": {"450 nm": 46, "550 nm": 57, "633 nm": 66, "650 nm": 68}, "permittivity_at_633_nm": {"ε1": -10, "ε2": 12}, "interband_ε2": {"0.5 eV": 112, "0.75 eV": 61, "1 eV": 31, "1.25 eV": 22, "1.5 eV": 23, "2 eV": 12, "3 eV": 7.7, "5 eV": 5.7}, "plasmonic_quality_−ε1/ε2_at_633_nm": 0.82, "colour_CIELAB": {"L*": 81, "a*": 2, "b*": 11, "C*": 11}, "sunlight_absorbed_by_an_opaque_piece_percent": 35, "daylight_through_a_10_nm_film_percent": 37, "width_of_hyperbolic_range_eV": 0.0, "absorption_of_a_small_sphere_in_water_um2_per_um3": {"400 to 700 nm": 26, "700 to 1350 nm": 5.2}, "mean_interband_ε2_from_800_to_2500_nm": 43}, "structure": {"cell": {"a": 7.189, "c": 3.854}, "sites": [["Sc", "3f", 0.41, 0, 0], ["Mg", "3g", 0.7474, 0, 0.5], ["Pd", "1a", 0, 0, 0], ["Pd", "2d", "1/3", "2/3", 0.5]], "relaxed_in": "r²SCAN", "starting_structure": "a calculated one from the Open Quantum Materials Database"}, "ground_state": {"method": "r²SCAN", "program": "dft", "energy_above_hull_meV_per_atom": 11, "magnetic_order": "none"}, "notes_on_the_results": {"notes": ["The free electrons' plasma energy is 3.30 eV (2.7 across c and 4.3 along c). The plasmon is given for light polarised along c, where the crystal conducts best. That polarisation's ε₁ first rises through zero at 2.79 eV, but with an ε₂ of 10 that is too damped to count as a plasmon. The lowest zero that is sharp, or has little loss, is the plasmon at 10.45 eV.", "Up to 8 eV, the mean ε₂ of the transitions between bands has a local peak of 11 at 3.5 eV. For light polarised along c, the ε₂ of the transitions between bands is already over 1 at 0.3 eV, the lowest energy that is looked at, so no onset is given. A clear window, in which it stays under 1 just above the plasmon, is looked for only where the plasmon lies under 5 eV.", "At 633 nm, depending on the polarisation, it reflects 68% across c and 62% along c, a contrast of 6 points.", "Between 0.5 and 5 eV, a small sphere of it in water absorbs with its most prominent peak at 3.00 eV, where its cross-section for each volume is 39 μm² per μm³ and ε is −1.4 + 6.7i for the polarisation that absorbs most. By 5 eV that cross-section has risen further, to 92. The sphere's plasmon needs ε₁ near −3.5 and a small ε₂.", "From 3.12 eV to 3.21 eV, ε₁ is negative for one polarisation and positive for another, and that is the widest of several such stretches. But to count as hyperbolic it has to be larger in size than ε₂ in both, and no such range is 0.05 eV wide. Within that stretch it comes nearest at 3.16 eV, where ε is 0.44 + 7.3i across c and −0.49 + 9.5i along c.", "The remaining notes are on the crystal's structure and ground state.", "Another structure of this formula, one built by analogy with a form of ScPdZn, in space group Cmcm, lies 10 meV per atom below the crystal."]}, "run_times": {"this_property": ["r²SCAN single point with independent-particle optics (9 atoms, 396 k-points, 142 bands, k·p interpolation between the k-points): 2.6 min on 4 vCPUs (Intel Xeon)."]}}